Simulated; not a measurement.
{"formula": "K2ZnTiSe4", "space_group": "I-4", "property": "band gap", "method": {"name": "HSE06, without phonons or spin–orbit coupling, but for the values that name the coupling", "program": "dft", "known_error": "In our tests on 150 semiconductors to which it gave 1 to 4 eV, HSE06 missed the measured gap by 0.3 eV on average, and was up to about 1 eV too narrow in ionic ones."}, "notes": ["HSE06's band edges were sought on its k-mesh, at points where the ground state's bands lie at or near their edges, and where its own levels pointed to a narrower gap. So a place that symmetry doesn't fix is usually taken from those bands, and is only rough.", "Coordinates of k are in the reciprocal axes of the conventional cell."], "structure": {"cell": {"a": 7.276, "c": 8.808}, "sites": [["K", "2a", 0, 0, 0], ["K", "2c", 0, 0.5, 0.25], ["Zn", "2b", 0, 0, 0.5], ["Ti", "2d", 0, 0.5, 0.75], ["Se", "8g", 0.1582, 0.2606, 0.6176]], "relaxed_in": "r²SCAN+rVV10", "starting_structure": "a calculated one from the Alexandria database"}, "values": {"band_gap_eV": 2.29, "gap_type": "indirect", "valence_top_at": "zone-boundary point k = (0.5, 0.5, 0.5)", "conduction_bottom_at": "zone-boundary point k = (0, 0, 1)", "least_direct_gap_eV": 2.5, "least_direct_gap_at": "near k = (0.14, 0.03, 1)", "band_gap_with_spin_orbit_eV": 2.27}, "ground_state": {"method": "r²SCAN+rVV10", "program": "dft", "energy_above_hull_meV_per_atom": 71, "band_gap_eV": 1.62, "magnetic_order": "none"}, "notes_on_the_results": {"notes": ["The gap with spin–orbit coupling is HSE06's, less the 0.02 eV that the coupling takes from the gap in r²SCAN on this structure."]}, "run_times": {"this_property": ["HSE06 single point with band energies (8 atoms, 4×4×4 k-mesh, bands at 1 k-point): 16 s on 16 vCPUs (Intel Xeon).", "r²SCAN single point, 2 runs (8 atoms): 5 s (4×4×4 k-mesh) and 8 s (192 k-points) on 4 vCPUs (AMD EPYC).", "r²SCAN single point with band energies, 4 runs (8 atoms, 4×4×4 k-mesh): from 6 s (bands at 16 k-points) to 10 s (bands at 42 k-points) on 4 vCPUs (AMD EPYC), summing to 30 s.", "r²SCAN+SOC single point with band energies (8 atoms, 4×4×4 k-mesh, with a search for the band edges over many further k-points): 12 s on 16 vCPUs (AMD EPYC).", "Together these used 10 vCPU-minutes.", "Of these, the runs added for a study of the band edges with spin–orbit coupling (methods run: r²SCAN, r²SCAN+SOC) used 6.1 vCPU-minutes.", "A calculation may also rest on runs that weren't added for it."]}}